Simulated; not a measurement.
{"formula": "Ca5MnSe6", "space_group": "C2/m", "property": "effective masses", "method": {"name": "r²SCAN+rVV10 without spin–orbit coupling or phonons, as the bare bands' conductivity masses, averaged over each edge's carriers at 300 K", "program": "The DFT code and BoltzTraP2 26.3.1", "known_error": "We have no test on magnets, whose masses depend strongly on the functional."}, "notes": ["A carrier's mass is the harmonic mean over directions.", "The distance to the next band is the least at one k-point, among the states within 0.1 eV of the edge.", "The moments are held in their order, which a real crystal may have lost at 300 K. Another order, even of nearly the same energy, can halve or double a heavy mass.", "The remaining notes are on the crystal's structure and ground state.", "Without a U, the gap in r²SCAN+rVV10 of a compound with moments on an open d shell can be several times too narrow.", "r²SCAN+rVV10 can choose the wrong magnetic order, or give one to a crystal that really has none."], "values": {"electron_mass_mₑ": 0.51, "electron_masses_by_direction_mₑ": {"at 6° from the normal to the ab plane": 0.56, "across that direction": 0.49}, "electron_density_of_states_mass_mₑ": 1.2, "effective_density_of_conduction_states_at_300_K_per_cm3": 3.4e+19, "distance_to_the_next_conduction_band_of_its_spin_eV": 0.36, "hole_mass_mₑ": 2.2, "hole_masses_by_direction_mₑ": {"at 16° from a": 1.5, "along b": 2.4, "at 16° from the normal to the ab plane": 3.9}, "hole_density_of_states_mass_mₑ": 3.0, "effective_density_of_valence_states_at_300_K_per_cm3": 1.3e+20, "distance_to_the_next_valence_band_of_its_spin_eV": 0.0}, "structure": {"cell": {"a": 7.141, "b": 12.372, "c": 7.139, "beta": 109.48}, "sites": [["Ca", "2a", 0, 0, 0], ["Ca", "4g", 0, 0.3321, 0], ["Ca", "4h", 0, 0.1663, 0.5], ["Mn", "2d", 0, 0.5, 0.5], ["Se", "4i", 0.2598, 0, 0.742], ["Se", "8j", 0.2421, 0.3389, 0.7432]], "relaxed_in": "r²SCAN+rVV10", "starting_structure": "a calculated one from the Alexandria database"}, "ground_state": {"method": "r²SCAN+rVV10", "program": "dft", "energy_above_hull_meV_per_atom": 33, "magnetic_order": "antiferromagnetic"}, "notes_on_the_results": {"notes": ["The magnetic cell is twice as large as the crystal's primitive cell. That folds the bands, so the next band can be the same one, brought from another wavevector.", "The remaining notes are on the crystal's structure and ground state.", "The spins lie 7.1 Å or more apart and hardly couple, so they would be paramagnetic at all but the lowest temperatures."]}, "run_times": {"this_property": ["r²SCAN+rVV10 single point with band energies, 6 runs (24 atoms, 80 k-points, spin-polarised): from 51 s (bands at 32 k-points) to 3.3 min (bands at 320 k-points) on 16 vCPUs (AMD EPYC), summing to 14 min.", "BoltzTraP2, band interpolation and Boltzmann transport (24 atoms, 16 bands, 574 irreducible k-points): 24 s on 4 vCPUs (Intel Xeon).", "Together these used 3.8 vCPU-hours."]}}